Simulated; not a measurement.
{"property": "XPS core-level shifts at a defect", "host": "Hf₀.₅Zr₀.₅O₂ in hafnia's polar orthorhombic form, with Hf and Zr in alternate (001) planes", "formula": "HfZrO4", "space_group": "Pc", "defect": "Al on a site of Zr next to an interstitial H", "symbol": "Al_Zr–H_i(0)", "charge": 0, "series": ["Core-level shifts of Al in Hf₀.₅Zr₀.₅O₂ in hafnia's polar orthorhombic form, with Hf and Zr in alternate (001) planes", "Core-level shifts of the host's atoms around a guest on a site of Zr next to an interstitial H in Hf₀.₅Zr₀.₅O₂ in hafnia's polar orthorhombic form, with Hf and Zr in alternate (001) planes"], "method": "Every value is calculated by DFT, and not measured, in the plane-wave PAW program VASP 6.6.1. The cell has 144 sites, on a lattice from r²SCAN in our DFT code, with one mean-value k-point, a cutoff of 410 eV and the PAW files Al_GW, H, Hf_sv_GW, O and Zr_sv. The start is the lowest state of this charge in an earlier search of many sites, shapes and spins, in r²SCAN and HSE06. Its relaxation is in the meta-GGA r²SCAN, as a closed shell. That state's bonds, charges and core levels are used to choose at most three atoms, within 5.5 Å of the defect. On that structure, r²SCAN, the screened hybrid HSE06 and the GGA PBEsol give each one's binding energy as the difference of two total energies (ΔSCF), without and with a whole core hole. Its electron leaves the cell, the valence electrons relax, and the atoms and the other core electrons are held. The hole has no spin, and there is no spin–orbit coupling. Such an energy holds a constant of the PAW file, so only its shift is given, from a reference in the same supercell. Our own code aligns each cell with the perfect one by its far atoms' core levels, and takes out the potential of a charged defect's images, as Kumagai and Oba's point charges (Phys. Rev. B 89, 195205) in the crystal's calculated static permittivity. Bader charges are from critic2, with the smooth valence density summed in the whole density's basins, so they can differ from all-electron ones. The warm-ups start from neutral atoms' density, which in a charged cell draws a harmless warning from VASP's mixer (BRMIX).", "definitions": "A positive shift is to a higher binding energy. It's that between two peaks of one sample, with one Fermi level, in the limit of few defects. A defect that moves the Fermi level also moves all the peaks together, which isn't counted. A charged defect's own potential is counted, with no screening by free carriers or by a nearby defect of the other sign. The initial-state part is from the Kohn–Sham core level in the ground state, and the screening part is the rest, which is negative where the electrons screen the hole better than at the reference. The final state is the one that an SCF with a closed shell reached, and there are no satellites, widths or intensities. Few atoms lie beside a dilute defect, so a shift doesn't show that its peak could be seen. A small v is a vacancy.", "lab_check": "This method missed its lab check, whose mark was a mean miss of 25%. On 36 shifts of a host's atom with one or two known bonds changed, r²SCAN's mean miss was 0.63 eV, or 56% of the measured shifts' mean size (59% in HSE06 and 52% in PBEsol). Of the 34 that were measured at 0.3 eV or more, it gave 33 the right sign and 1 almost no shift, but it gave the smaller shift of Si–H in silicon the wrong sign. All are lines of O, C, Si, Ge or As, so no metal's line was checked, and none was measured at a lone defect in a bulk crystal. They are of the same bond at a surface, at an interface or in a film, where its strain, screening and charge differ. Our shift was too large in 13 of the 14 where our defect was charged (mostly O–H), and too small in 15 of the 22 where it was neutral. On 6 shifts between two forms of a guest, mostly in heavily doped or implanted samples, r²SCAN's mean miss was 2.55 eV (89%), with every sign right. Most of that miss is from two shifts in SiO₂ between forms of opposite charge, which it made about 2.5 times too large.", "known_error": "In our tests in r²SCAN, a cell about twice as large moved 35 shifts at 16 charged defects by a mean 0.02 eV (1.5% of their mean size) and at most 0.08, and 12 shifts at 6 neutral ones by a mean 0.04 eV (6%) and at most 0.15, at a deep defect in silicon. A cutoff of 600 eV with harder PAW files for the light elements moved 20 shifts by a mean 0.01 eV (0.7%). Like atoms' core levels in the perfect cells differ by up to 0.04 eV, and mostly by under 0.01, so a shift of under 0.1 eV means little. Searching 61 defects again, with three times the random moves, found a lower state at 7 of their 183 stable charges (4%).", "notes": ["H has no core level.", "In our tests on a few gas molecules, the frozen core of this PAW file for Al put two Al 2p shifts a mean 0.15 eV (12%) off all-electron ΔSCF's in PySCF."], "lines": [{"line": "Al 2p", "atom": "Al1", "which": "the defect's own Al", "neighbours_in_r²SCAN": "6 O at 1.88 to 2.02 Å", "Bader_charge_in_r²SCAN_e": 2.52, "against": "the line of Al_Hf(-1) in the same crystal", "shift_eV": {"r²SCAN": 0.02, "HSE06": 0.01, "PBEsol": 0.01}, "agreement_between_methods": "The three methods agree that it's within 0.1 eV of zero. They span 0.01 eV.", "parts_in_r²SCAN_eV": {"initial_state": -0.01, "screening": 0.03}, "alignment_and_images_included_in_r²SCAN_eV": 0.13, "reference_sites_in_r²SCAN": [{"neighbours": "6 O at 1.89 to 2.12 Å", "Bader_charge_e": 2.52}]}, {"line": "O 1s", "atom": "O3", "which": "an O that is bonded to H, and is on or near a site of its own, 1.0 Å from the nearest part of the defect", "neighbours_in_r²SCAN": "1 H at 0.98 Å, 1 Al at 1.96 Å, 1 Hf at 2.38 Å and 1 Zr at 2.45 Å", "Bader_charge_in_r²SCAN_e": -1.45, "against": "the line of O on the same kind of site in the perfect crystal", "shift_eV": {"r²SCAN": 1.84, "HSE06": 1.81, "PBEsol": 1.67}, "shift_from_the_mean_line_of_all_its_sites_eV": {"r²SCAN": 1.62, "HSE06": 1.58, "PBEsol": 1.44}, "agreement_between_methods": "The three methods agree on the sign. They span 0.17 eV, or 10% of their mean size.", "parts_in_r²SCAN_eV": {"initial_state": 1.07, "screening": 0.77}, "alignment_and_images_included_in_r²SCAN_eV": -0.08, "reference_sites_in_r²SCAN": [{"share": 0.25, "neighbours": "2 Hf at 2.12 to 2.24 Å and 2 Zr at 2.15 to 2.26 Å", "Bader_charge_e": -1.34, "shift_from_the_mean_eV": 0.21}, {"share": 0.25, "neighbours": "2 Hf at 2.13 to 2.25 Å and 2 Zr at 2.13 to 2.26 Å", "Bader_charge_e": -1.34, "shift_from_the_mean_eV": 0.23}, {"share": 0.25, "neighbours": "2 Hf at 2.04 to 2.13 Å and 1 Zr at 2.17 Å", "Bader_charge_e": -1.32, "shift_from_the_mean_eV": -0.22}, {"is_this_atom's": true, "share": 0.25, "neighbours": "2 Zr at 2.04 to 2.16 Å and 1 Hf at 2.13 Å", "Bader_charge_e": -1.32, "shift_from_the_mean_eV": -0.22}]}, {"line": "O 1s", "atom": "O4", "which": "of the O at and around the defect, the one with the largest negative initial-state shift, which is on or near a site of its own, 1.8 Å from the nearest part of the defect", "neighbours_in_r²SCAN": "2 Hf at 2.04 to 2.15 Å and 1 Zr at 2.05 Å", "Bader_charge_in_r²SCAN_e": -1.29, "against": "the line of O on the same kind of site in the perfect crystal", "shift_eV": {"r²SCAN": -0.42, "HSE06": -0.46, "PBEsol": -0.39}, "shift_from_the_mean_line_of_all_its_sites_eV": {"r²SCAN": -0.21, "HSE06": -0.23, "PBEsol": -0.16}, "agreement_between_methods": "The three methods agree on the sign. They span 0.07 eV, or 17% of their mean size.", "parts_in_r²SCAN_eV": {"initial_state": -0.46, "screening": 0.04}, "alignment_and_images_included_in_r²SCAN_eV": -0.08, "reference_sites_in_r²SCAN": [{"is_this_atom's": true, "share": 0.25, "neighbours": "2 Hf at 2.12 to 2.24 Å and 2 Zr at 2.15 to 2.26 Å", "Bader_charge_e": -1.34, "shift_from_the_mean_eV": 0.21}, {"share": 0.25, "neighbours": "2 Hf at 2.13 to 2.25 Å and 2 Zr at 2.13 to 2.26 Å", "Bader_charge_e": -1.34, "shift_from_the_mean_eV": 0.23}, {"share": 0.25, "neighbours": "2 Hf at 2.04 to 2.13 Å and 1 Zr at 2.17 Å", "Bader_charge_e": -1.32, "shift_from_the_mean_eV": -0.22}, {"share": 0.25, "neighbours": "2 Zr at 2.04 to 2.16 Å and 1 Hf at 2.13 Å", "Bader_charge_e": -1.32, "shift_from_the_mean_eV": -0.22}]}], "structure_in_r²SCAN": {"shape": "One Al lies 0.43 Å from a 7-fold site of Zr, with 6 O at 1.88 to 2.02 Å and 1 H at 2.19 Å. One H lies between the sites, with 1 O at 0.98 Å. Those two atoms are 2.19 Å apart.", "largest_force_eV_per_Å": 0.03, "triplet_above_the_closed_shell_at_this_structure_and_k_point_eV": 4.62, "nearest_and_most_shifted_atoms": {"columns": "atom, x, y and z (Å from the defect's middle), Bader charge (e), and initial-state shift (eV; Al 2p, Hf 4f, O 1s and Zr 3d) from its own site in the perfect crystal, or for one of the defect's own atoms from its reference", "rows": ["Al1 -0.872 0.297 0.591 +2.52 -0.01", "H2 0.872 -0.297 -0.591 +0.65 –", "O3 0.252 -1.016 -0.340 -1.45 +1.07", "O4 1.233 1.409 -1.101 -1.29 -0.46", "O5 -1.134 -0.716 2.157 -1.41 -0.19", "O6 -1.845 1.603 1.623 -1.41 -0.05", "O7 -2.323 -0.644 -0.283 -1.40 -0.22", "O8 -1.456 1.572 -0.852 -1.42 -0.37", "O9 0.695 1.235 1.451 -1.42 -0.32", "O10 2.925 -0.683 -0.456 -1.33 +0.06", "Hf11 2.505 0.355 -2.305 +2.63 -0.23", "Zr12 2.168 -2.351 0.393 +2.66 +0.13", "O13 1.523 -1.339 -2.918 -1.33 +0.02", "Hf14 -0.211 -2.368 -2.238 +2.66 +0.18", "O15 1.530 -1.394 2.179 -1.31 +0.03", "Hf16 -2.884 0.295 2.908 +2.65 -0.08", "Zr17 2.091 2.639 0.298 +2.67 -0.23"]}, "references": {"Al_Hf(-1)": "One Al lies on a 7-fold site of Hf, with 6 O at 1.89 to 2.12 Å."}, "primitive_cell_Å": ["0.0000 5.0511 0.0000", "-0.0077 0.0000 5.0781", "5.2654 0.0000 -0.0080"], "supercell_matrix": [[-2, 1, -1], [1, -2, -1], [-1, -2, 1]], "nearest_image_Å": 12.5}, "run_times": ["r²SCAN relaxation in VASP, with core levels and a triplet's single point, 2 runs (144 to 145 atoms): 857 to 996 s each on 16 vCPUs (AMD EPYC, Intel Xeon).", "r²SCAN relaxation of the perfect cell in VASP, with core levels (144 atoms): 748 s on 16 vCPUs (AMD EPYC).", "r²SCAN single point in VASP, and its Bader charges in critic2, 3 runs (144 to 145 atoms): 243 to 346 s each on 16 vCPUs (AMD EPYC, Intel Xeon).", "r²SCAN single points without a core hole and with each, in VASP, from a semilocal warm-up, 3 runs (144 to 145 atoms): 366 to 1,071 s each on 16 vCPUs (AMD EPYC, Intel Xeon).", "HSE06 single point without a core hole, in VASP, from a semilocal warm-up, 3 runs (144 to 145 atoms): 1,276 to 1,790 s each on 16 vCPUs (AMD EPYC, Intel Xeon).", "HSE06 single point with a core hole, in VASP, from a semilocal warm-up, 8 runs (144 to 145 atoms): 953 to 1,526 s each on 16 vCPUs (AMD EPYC, Intel Xeon).", "PBEsol single points without a core hole and with each, in VASP, from a semilocal warm-up, 3 runs (144 to 145 atoms): 247 to 459 s each on 16 vCPUs (AMD EPYC, Intel Xeon).", "PBEsol single point without a core hole, in VASP, from a semilocal warm-up (144 atoms): 122 s on 16 vCPUs (AMD EPYC)."]}